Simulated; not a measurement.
{"formula": "Ag2CdSiSe4", "space_group": "I-42m", "property": "point defect", "of": {"defect": "In on Cd's site"}, "method": {"name": "DD-RSH-CAM supercell at one k-point, with the atoms held where r²SCAN+rVV10 left them after a search in PBEsol, and corrected for its size", "program": "VASP 6.6.1, with our DFT code for the band gap and the permittivities, and pydefect 0.10.1 for the correction", "known_error": "Seventeen donors' levels were 0.19 eV from measured ones on average, but the six deeper than 0.1 eV were 0.4 off and the worst 1.7."}, "notes": ["Charges from +1 to −1 were calculated, in a supercell of 48 atoms whose images lie 11.0 Å apart. There, at one mean-value k-point, away from Γ, VASP relaxed eleven defect structures with PBEsol, and then, with r²SCAN+rVV10, the best at each charge that the defect held. A relaxation stops, often at its first step in the second functional, once it is predicted to gain under 4 meV more in the first or 8 meV in the second, and that gain is counted. One that runs out of steps may have up to 50 meV left. The size correction (after Kumagai and Oba) uses a static permittivity of 9.1 to 10.7 by axis.", "VASP then ran DD-RSH-CAM on four of the defect's structures and on the perfect cell, with the atoms held. Those are the states that were stable in r²SCAN or might become so, and the hybrid hasn't tested any other charge. The valence-band top is the perfect cell's highest level, moved by r²SCAN's step from its k-point to the true top, and the gap of 1.8 eV is DD-RSH-CAM's by our DFT code. DD-RSH-CAM's share of exact exchange falls from 100% at short range to 14% at long range, which is the inverse of the crystal's electronic permittivity, and is half way between at 0.4 Å.", "Only the nearest neighbours are listed, so longer bonds may be left out.", "The remaining notes are on the crystal's structure and ground state.", "Another structure of this formula, one from our own calculations in space group I-4, lies 12 meV per atom below the crystal.", "r²SCAN+rVV10 puts Cu's and Ag's filled d levels too high, so such a compound's gap is typically 0.6 to 1.1 eV too narrow, and can close."], "caution": "Some of these results are doubtful; see the notes after them.", "values": {"host_band_gap_eV": 1.8, "stable_charges": [1, -1], "further_charges_may_be_stable": true, "transition_levels": [{"charges": "+1/-1", "above_valence_band_eV": 1.72, "below_conduction_band_eV": 0.07}]}, "structure": {"cell": {"a": 5.805, "c": 12.01}, "sites": [["Ag", "4d", 0, 0.5, 0.25], ["Cd", "2a", 0, 0, 0], ["Si", "2b", 0, 0, 0.5], ["Se", "8i", 0.2217, 0.2217, 0.3846]], "relaxed_in": "r²SCAN+rVV10", "starting_structure": "a calculated one, made by putting other elements into a structure from the Materials Project or the Crystallography Open Database and relaxing it with the learned potential PET-OMat"}, "ground_state": {"method": "r²SCAN+rVV10", "program": "our DFT code", "energy_above_hull_meV_per_atom": 30, "magnetic_order": "none"}, "notes_on_the_results": {"notes": ["As the Fermi level rises through the gap, the defect's charge goes from +1 to −1. (+1/−1) lies 1.72 eV above the valence-band top and 0.07 eV below the conduction-band bottom. It takes more than one electron at once, but there the charge 0 lies 0.03 eV higher, so near that a negative U isn't shown.", "Counting from the valence-band top, the study from r²SCAN+rVV10's energies, in HSE06's gap of 1.4 eV, has (+1/−1) at 1.30 eV. That puts (+1/−1) 0.10 eV below HSE06's conduction-band bottom.", "At a charge of +1, it has 4 Se at 2.63 Å, where Cd had 4 Se at 2.67 Å. At a charge of −1, it has 4 Se at 2.88 to 3.20 Å and 2 Ag at 3.14 to 3.27 Å, where Cd had 4 Se at 2.67 Å, and lies 0.9 Å off the site, and one Se atom has moved 1.2 Å away from the defect's site.", "The level (+1/−1) lies so near the conduction-band bottom that the charge −1 may not be stable."]}, "run_times": {"this_property": ["Our DFT code, r²SCAN DFPT permittivity and Born charges with their ground state (8 atoms, 147 k-points, 8×8×8 k-mesh for the density and further k-points of its own for the field's response): 89 s on 16 vCPUs (AMD EPYC).", "Our DFT code, RPA@r²SCAN dielectric matrix at one q-point with its ground state (8 atoms, 4 k-points, 844 empty bands, 150 eV screening cutoff): 20 s on 16 vCPUs (AMD EPYC).", "Our DFT code, DD-RSH-CAM single point (8 atoms, 75 k-points): 52 s on 16 vCPUs (AMD EPYC).", "Our DFT code, DD-RSH-CAM's screened stand-in single point with band energies (8 atoms, 75 k-points, bands at 2 k-points): 78 s on 16 vCPUs (Intel Xeon).", "Our DFT code, r²SCAN single point, 2 runs (8 atoms): 8 s (200 k-points) and 9 s (75 k-points) on 4 vCPUs.", "Our DFT code, r²SCAN single point with band energies, 3 runs (8 atoms): from 7 s (5×5×5 k-mesh, bands at 4 k-points) to 16 s (147 k-points, bands at 71 k-points) on 4 vCPUs, summing to 34 s.", "Our DFT code, HSE06 single point with band energies (8 atoms, 75 k-points, bands at 2 k-points): 79 s on 16 vCPUs (Intel Xeon).", "Our DFT code, r²SCAN DFPT Γ-point phonons, permittivity and Born charges with their ground state (8 atoms, 147 k-points, 8×8×8 k-mesh for the density and further k-points of its own for the field's response): 8.8 min on 4 vCPUs (Intel Xeon Platinum 8259CL).", "pydefect, finite-size charge corrections, 15 runs: 1 to 3 s each on 4 vCPUs, summing to 33 s.", "Its runs, timed or not, include those on the perfect crystal, and the semilocal search for the defect's structures."]}}